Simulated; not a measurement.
{"formula": "Y6Ir2Te3Se", "space_group": "C2/m", "property": "Bader charges", "method": {"name": "r²SCAN+rVV10, with Bader's analysis of the density", "program": "our DFT code", "known_error": "In our tests on over 100 crystals, our DFT code's and VASP's mean charges of an element differed by 0.01 e in the median, and by about 0.3 e at most, in perchlorates, where our DFT code's match a calculation with all the electrons."}, "notes": ["Sites are numbered by element in the order of the structure's list, and are given only where an element's atoms differ by 0.05 e or more.", "A Bader charge is not an oxidation state: in a salt it's usually smaller, and in an alloy it also counts how the atoms share the space.", "Our own script averages the atoms' charges, and gives any maximum of the density on a bond between two like atoms of a non-metal or metalloid to those atoms.", "Electrons between the atoms, as in an electride, count as an atom's unless the density has a maximum there.", "The values leave out spin–orbit coupling."], "structure": {"cell": {"a": 18.706, "b": 4.143, "c": 8.604, "beta": 106.21}, "sites": [["Y", "4i", 0.1683, 0, 0.6319], ["Y", "4i", 0.1746, 0, 0.0674], ["Y", "4i", 0.4816, 0, 0.252], ["Ir", "4i", 0.3306, 0, 0.1547], ["Te", "2a", 0, 0, 0], ["Te", "4i", 0.3409, 0, 0.6535], ["Se", "2c", 0, 0, 0.5]], "relaxed_in": "r²SCAN+rVV10", "starting_structure": "a calculated one from the Alexandria database"}, "values": {"mean_charges_e": {"Y": 1.73, "Ir": -2.38, "Te": -1.38, "Se": -1.49}, "charges_of_unlike_sites_e": {"Y1": 1.74, "Y2": 1.7, "Y3": 1.76}, "mean_basin_volumes_Å3": {"Y": 16.1, "Ir": 34.9, "Te": 40.4, "Se": 32.6}}, "ground_state": {"method": "r²SCAN+rVV10", "program": "our DFT code", "energy_above_hull_meV_per_atom": 21, "magnetic_order": "none"}, "notes_on_the_results": {"notes": ["The remaining notes are on the crystal's structure and ground state.", "Spin–orbit coupling takes the ground state's density of states at the Fermi level from 0.33 to 0.26 per eV per atom."]}, "run_times": {"this_property": ["Our DFT code, r²SCAN+rVV10 single point with Bader charges (12 atoms, 288 k-points): 28 s on 16 vCPUs (AMD EPYC)."]}}